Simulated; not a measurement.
{"formula": "Sr2BiGaS5", "space_group": "Cmc2_1", "property": "lattice thermal conductivity", "of": {"temperature_K": 300}, "method": {"name": "the phonons' Boltzmann equation with three-phonon, four-phonon and isotope scattering, and wave-like tunnelling between branches, on forces from r²SCAN+rVV10", "program": "The DFT code, phono3py 4.13 and FourPhonon 1.3, with our own scripts for the force constants", "known_error": "In our test of r²SCAN near 300 K on 44 crystals that are bonded in three dimensions, it lay typically 13% above single crystals' measured values and 50% above polycrystals', and one in ten was off by a factor of 2."}, "notes": ["The crystal is taken as perfectly ordered, and any mixing of its elements on one kind of site, as in a solid solution, would usually lower the conductivity, and greatly if their masses differ widely.", "The conductivity is a mean over directions, for the perfect lattice as it is at 0 K, whether or not that survives to this temperature.", "The force constants were fitted to the forces in 78 randomly displaced supercells, with Born charges found by perturbation theory with r²SCAN.", "The strongest bonds set the cubic forces' share, which says little of a loosely held atom.", "The carriers' medians are weighted by the heat that each mode carries, and that of the free path needn't be the product of the other two. These medians follow whichever modes still carry the heat, so more scattering can raise them.", "The carriers' speed along a direction is only its part that way, and the figures that name no direction are of the mean.", "Branches are counted from the lowest at each wavevector.", "The phonons' mesh has 390 wavevectors, and a listed mode's share of the heat is that of all its equivalent wavevectors together. The modes nearest Γ also stand for the longer waves that the mesh misses, so their shares, and those of the lowest frequencies, depend on the mesh.", "Tunnelling between branches is in the conductivity, and is left out of the shares of the heat and of the medians.", "An element's sites are numbered in the order in which the structure lists them.", "Wavevectors q are in the reciprocal axes of the conventional cell.", "The vibrations are calculated without spin–orbit coupling, which can shift them with such heavy atoms."], "caution": "The crystal's structure or ground state is in some doubt; see the notes after the results.", "values": {"conductivity_W_per_m_K": 1.7, "conductivity_by_axis_W_per_m_K": {"a": 2.9, "b": 1.1, "c": 1.2}, "isotopically_pure_conductivity_W_per_m_K": 1.7, "conductivity_in_100_nm_grains_W_per_m_K": 1.3, "conductivity_by_axis_within_one_100_nm_grain_W_per_m_K": {"a": 2.3, "b": 0.73, "c": 0.83}, "frequency_below_which_heat_is_carried_in_100_nm_grains_cm-1": {"50%": 47, "90%": 147}, "percent_of_heat_by_the_lowest_three_branches_in_100_nm_grains": 48, "lattice_thermal_diffusivity_mm2_per_s": 1.1, "isochoric_heat_capacity_MJ_per_m3_K": 1.6, "heat_carriers": {"median_free_path_nm": 21, "median_speed_km_per_s": 1.9, "median_lifetime_ps": 10, "percent_of_heat_capacity_that_carries_half_the_heat": 0.83}, "heat_carriers_along_the_best_direction": {"median_speed_km_per_s": 1.5, "median_lifetime_ps": 7.1, "percent_of_heat_capacity_that_carries_half_the_heat": 1.4}, "heat_carriers_along_the_worst_direction": {"median_speed_km_per_s": 1.7, "median_lifetime_ps": 20, "percent_of_heat_capacity_that_carries_half_the_heat": 0.12}, "frequency_below_which_heat_is_carried_cm-1": {"50%": 38, "90%": 122}, "percent_of_heat_by_frequency_cm-1": {"0 to 20": 18, "20 to 40": 37, "40 to 60": 16, "60 to 80": 8, "80 to 100": 5, "100 to 120": 6, "120 to 140": 3, "140 to 160": 2, "160 to 180": 1, "180 to 200": 1, "over 200": 4}, "percent_of_heat_by_branch": {"1": 23, "2": 21, "3": 16, "4": 7, "5": 3, "6": 2, "7 to 54": 27}, "modes_that_carry_the_most_heat": [{"branch": 3, "at": "q = (1/13, 0, 0)", "equivalent_wavevectors": 2, "frequency_cm-1": 31, "speed_km_per_s": 4.5, "lifetime_ps": 25, "percent_of_heat": 3.4}, {"branch": 1, "at": "q = (1/13, 0, 1/5)", "equivalent_wavevectors": 4, "frequency_cm-1": 19, "speed_km_per_s": 2.3, "lifetime_ps": 56, "percent_of_heat": 3.1}, {"branch": 2, "at": "q = (1/13, 1/3, 1/5)", "equivalent_wavevectors": 8, "frequency_cm-1": 25, "speed_km_per_s": 2.2, "lifetime_ps": 34, "percent_of_heat": 3.0}, {"branch": 2, "at": "q = (0, 1/3, 0)", "equivalent_wavevectors": 2, "frequency_cm-1": 16, "speed_km_per_s": 2.4, "lifetime_ps": 74, "percent_of_heat": 2.8}, {"branch": 3, "at": "q = (0, 0, 1/5)", "equivalent_wavevectors": 2, "frequency_cm-1": 20, "speed_km_per_s": 3.7, "lifetime_ps": 40, "percent_of_heat": 2.7}, {"branch": 3, "at": "q = (0, 1/3, 0)", "equivalent_wavevectors": 2, "frequency_cm-1": 23, "speed_km_per_s": 3.5, "lifetime_ps": 34, "percent_of_heat": 2.5}, {"branch": 1, "at": "q = (1/13, 0, 0)", "equivalent_wavevectors": 2, "frequency_cm-1": 16, "speed_km_per_s": 2.5, "lifetime_ps": 63, "percent_of_heat": 2.5}, {"branch": 3, "at": "q = (0, 1/3, 1/5)", "equivalent_wavevectors": 4, "frequency_cm-1": 32, "speed_km_per_s": 3.4, "lifetime_ps": 20, "percent_of_heat": 2.3}], "heat_capacity_weighted_anharmonic_linewidth_percent_of_frequency": 2.5, "cubic_forces_at_classical_thermal_displacements_percent_of_harmonic": 20, "four_phonon_percent_of_heat_carrying_phonons_scattering": 11, "tunnelling_percent_of_conductivity": 10}, "structure": {"cell": {"a": 3.958, "b": 17.678, "c": 12.447}, "sites": [["Sr", "4a", 0, 0.1125, 0], ["Sr", "4a", 0, 0.1258, 0.3531], ["Bi", "4a", 0, 0.2044, 0.6498], ["Ga", "4a", 0, 0.4492, 0.2617], ["S", "4a", 0, 0.0275, 0.6642], ["S", "4a", 0, 0.2875, 0.9975], ["S", "4a", 0, 0.3242, 0.3153], ["S", "4a", 0, 0.3506, 0.6747], ["S", "4a", 0, 0.4922, 0.9203]], "relaxed_in": "r²SCAN+rVV10", "starting_structure": "a calculated one from the Alexandria database"}, "ground_state": {"method": "r²SCAN+rVV10", "program": "dft", "energy_above_hull_meV_per_atom": 4, "magnetic_order": "none"}, "notes_on_the_results": {"notes": ["The conductivity would be 13% higher without four-phonon scattering, and 2% lower in the relaxation-time approximation.", "Our own correction for the longest sound waves, which phono3py's mesh samples poorly, gives 13% of the conductivity.", "The grains' walls are taken to scatter every phonon. The conductivity in grains includes 0.17 W/(m K) of tunnelling, which was calculated again with the walls' scattering added to the modes' widths. The values by axis within one grain include tunnelling.", "Tunnelling isn't calculated again for the mean values without four-phonon scattering and with one isotope of each element, but is held at 0.17 W/(m K).", "By the fitted force constants, the lowest optical mode at Γ is 32 cm⁻¹, with 41% of its kinetic energy on Bi, 37% on S (21% on S1) and 15% on Ga; and the lowest mode of the waves that double the cell, at q = (0, 0, 1/2), is 27 cm⁻¹, moving the atoms mostly along b, with 39% of its kinetic energy on Bi, 27% on S, 23% on Sr (13% on Sr2 and 11% on Sr1) and 10% on Ga. Under 40 cm⁻¹ the fit can be off by tens of cm⁻¹, and can hide a weak instability. A mode can be low because its atoms are heavy, so these shares needn't show which atom is held most loosely.", "A separate calculation of its harmonic spectrum, by frozen waves, found no imaginary mode at its own wavevectors.", "The remaining notes are on the crystal's structure and ground state.", "Spin–orbit coupling narrows the gap in r²SCAN+rVV10 little, if at all. In our tests on such compounds of Pb, Bi or Po, that gap was typically 20 to 30% narrower than HSE06's, which may itself be too wide."]}, "run_times": {"this_property": ["Drawing of randomly displaced supercells: 2 s on 4 vCPUs (AMD EPYC).", "r²SCAN+rVV10 single point, 82 runs: from 11 s (72 atoms, 4 k-points) to 50 s (90 atoms, 12 k-points) on 16 vCPUs (AMD EPYC), summing to 25 min.", "r²SCAN DFPT permittivity and Born charges with their ground state (18 atoms, 40 k-points, further k-points of its own for the field's response): 69 s on 16 vCPUs (AMD EPYC).", "phono3py and FourPhonon, phonon Boltzmann transport with three-phonon scattering and randomly sampled four-phonon processes, after a fit of force constants to given forces (18 atoms, 390 three-phonon q-points): 3.7 min on 16 vCPUs (AMD EPYC).", "Together these used 8.1 vCPU-hours."]}}